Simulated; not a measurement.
{"formula": "Nb3Br8", "space_group": "R-3m", "property": "the electronic and static permittivities, Born charges and optical vibrations at Γ", "method": {"name": "the dielectric response, starting from the crystal as relaxed in LDA", "program": "our DFT code", "as_run": ["Our DFT code calculated the response to a field and the vibrations at Γ by perturbation theory in LDA, for the relaxed crystal. The k-mesh may be coarse for the vibrations. It wasn't refined further, since a small error in their forces would change the static permittivity by under 4%."], "in_general": "Perturbation theory gives the electronic permittivity and, except in most magnets, the Born charges. Where it can't take the ground state's functional, another stands in. Harmonic vibrations give the ions' part. Against measurements, r²SCAN's electronic permittivity was typically 5% off (HSE06's 2%), at worst 31% high or 66% low, and the top frequency 3%. Across 120 crystals, r²SCAN's static permittivity was typically 4% off below 20, and 21% above. Our DFT code gives the electrons' response and force constants. A repeat uses VASP. Our own scripts take slopes where runs give only forces or Berry phases, impose symmetry and sum rules, find the modes, and apply Gonze and Lee's formulas.", "caveats": ["In our tests r²SCAN's ε∞ was 7% above measurement in GaAs, but 29% in Cu₂O, whose band edge has d states."]}, "notes": ["Our DFT code calculated the response to a field and the vibrations at Γ by perturbation theory in LDA, for the relaxed crystal. The k-mesh may be coarse for the vibrations. It wasn't refined further, since a small error in their forces would change the static permittivity by under 4%."], "caution": "Some of these results are doubtful; see the notes after them.", "structure": {"cell": {"a": 6.953, "c": 37.892}, "sites": [["Nb", "18h", 0.1361, 0.8639, 0.4157], ["Br", "6c", 0, 0, 0.2146], ["Br", "6c", 0, 0, 0.3646], ["Br", "18h", 0.163, 0.837, 0.9552], ["Br", "18h", 0.1669, 0.8331, 0.5387]], "relaxed_in": "LDA", "starting_structure": "a measured one from the Crystallography Open Database"}, "values": {"electronic_permittivity": null, "static_permittivity": null, "refractive_index": null, "birefringence": null, "lowest_optical_vibration_at_Γ_in_cm⁻¹": null, "highest_vibration_at_Γ_without_the_longitudinal_shift_in_cm⁻¹": null, "highest_vibration_at_Γ_with_the_longitudinal_shift_in_cm⁻¹": null}, "notes_on_the_results": {"notes": ["This tool's values are printed only as calculated, and are too unsure to count as results. In LDA the gap is only 0.06 eV, which is under the limit that we set for relying on the response to a field.", "Electronic permittivity ε∞, with the ions held: 9.27 in the plane of a and b and 31.76 along c, with a mean of 16.77. Well below the gap and above the vibrations, the mean gives a refractive index of 4.095, and the birefringence is 2.590, with the higher index for a field along c. In LDA, whose gaps are usually too narrow, the least direct gap is only 0.06 eV, so the index and the figures that follow from it may be too large. In our tests r²SCAN's ε∞ was 7% above measurement in GaAs, but 29% in Cu₂O, whose band edge has d states.", "Born charges in e, as means over directions: Nb +1.81 (principal values −0.33, +1.59 and +4.17), Br1 −0.72 (principal values −1.07, −1.07 and −0.01), Br2 +0.04, Br3 −1.32 (principal values −2.34, −1.26 and −0.36), Br4 −0.27 (principal values −0.64, −0.61 and +0.45).", "Static permittivity, with the ions free and the cell held: 11.0 in the plane of a and b and 33.0 along c, with a mean of 18.3. Of the 1.53 that the ions add to the mean, 0.80 comes from the vibration at 214 cm⁻¹ (kinetic energy 65% Nb and 35% Br) and 0.14 from that at 283 cm⁻¹ (79% Nb and 21% Br). The lowest vibration that adds 0.1 or more is at 186 cm⁻¹ (97% Br), and adds 0.11. The polar vibrations' mean frequency, weighted by what each adds and taken over inverse squares, is 188 cm⁻¹. That leaves out those under 91 cm⁻¹, which together add only 0.07.", "Optical vibrations at Γ, without the longitudinal shift, run from 21 to 318 cm⁻¹, and number 63. The lowest one's kinetic energy is 67% Br and 33% Nb, and the highest one's 60% Nb and 40% Br. With the field that a long polar wave brings, the polar vibrations reach 312 cm⁻¹ at most, so the highest frequency is still the 318 of one that isn't polar."], "on_the_method": {"caveats": ["This tool's values are printed only as calculated, and are too unsure to count as results.", "In LDA, whose gaps are usually too narrow, the least direct gap is only 0.06 eV, so the index and the figures that follow from it may be too large."]}}, "run_times": {"this_calculation": ["Our DFT code, LDA DFPT Γ-point phonons, permittivity and Born charges with their ground state (22 atoms, 81 k-points, 200-point k-mesh for the density and further k-points of its own for the field's response): 6.4 min on 16 vCPUs (AMD EPYC)."]}}